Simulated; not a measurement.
{"formula": "WMoSe4", "space_group": "P-6m2", "property": "spin–orbit splittings at the band edges", "method": {"name": "r²SCAN with spin–orbit coupling", "program": "dft", "known_error": "In our tests on 11 semiconductors with no atom heavier than tellurium, r²SCAN's split-off energies were typically 5% under the measured ones (in Carrier and Wei, arXiv:cond-mat/0403409), while its gaps are usually too narrow, and its spin splittings have had only one test against measurement (Sakano et al., arXiv:1205.3005)."}, "notes": ["The bands, and so the gap, were made self-consistent with spin–orbit coupling, with no atom moved.", "Coordinates of k are in the reciprocal axes of the conventional cell."], "caution": "The crystal's structure or ground state is in some doubt; see the notes after the results.", "values": {"r²SCAN_gap_without_the_coupling_eV": 1.05, "r²SCAN_gap_with_the_coupling_eV": 0.98, "valence_top_at": "Γ", "conduction_bottom_at": "near k = (0.18, 0.18, 0)", "valence_spin_splitting_meV": 0, "valence_spin_splitting_coefficient_α_eV_Å": "under 0.05", "conduction_spin_splitting_meV": 50}, "measured": ["Measured on Mo0.5W0.5Se2 (monolayer, P63/mmc): optical gap 1.65 eV (monolayer, 12 K, photoluminescence).", "Measured on Mo0.5W0.5Se2 (monolayer, P63/mmc): optical gap 1.57 eV (monolayer, 300 K, photoluminescence)."], "structure": {"cell": {"a": 3.302, "c": 13.122}, "sites": [["W", "1a", 0, 0, 0], ["Mo", "1d", "1/3", "2/3", 0.5], ["Se", "2g", 0, 0, 0.3736], ["Se", "2h", "1/3", "2/3", 0.1269]], "relaxed_in": "r²SCAN+rVV10", "starting_structure": "a calculated one from the Alexandria database"}, "ground_state": {"method": "r²SCAN+rVV10", "program": "dft", "energy_above_hull_meV_per_atom": 1, "magnetic_order": "none"}, "notes_on_the_results": {"notes": ["Without the coupling, neither edge is a threefold level that lies clear of the other bands, so no split-off energy is given.", "Spins at the valence edge: the band's two branches lie within 1 meV of each other. Near Γ they have no splitting that is linear in k, or one with a coefficient under 0.05 eV Å.", "Spins at the conduction edge: the band's two branches lie 50 meV apart, with their spins along [0 0 1]. The edge is a valley away from the k-points at which time reversal makes them meet, so it has no linear coefficient.", "The remaining notes are on the crystal's structure and ground state.", "At its size, the gap in r²SCAN+rVV10 is typically 20 to 40% too narrow, by our tests, and can be under half the real one."]}, "run_times": {"this_property": ["r²SCAN single point, 2 runs (6 atoms): 7 s (98 k-points) and 10 s (363 k-points) on 4 vCPUs (AMD EPYC).", "r²SCAN single point with band energies, 2 runs (6 atoms, 98 k-points): 7 s (bands at 70 k-points) and 16 s (bands at 18 k-points) on 4 vCPUs.", "r²SCAN+SOC single point with band energies (6 atoms, 98 k-points, with a search for the band edges over many further k-points): 12 s on 16 vCPUs (AMD EPYC).", "Together these used 5.9 vCPU-minutes."]}}